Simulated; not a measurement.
{"formula": "Sr3LaPd4", "space_group": "P4/mmm", "property": "plasma frequency and Fermi velocity", "method": {"name": "r²SCAN", "program": "The DFT code and BoltzTraP2 26.3.1", "known_error": "In our tests on 28 metals, its plasma frequencies missed the measured ones by 13% in the median and were mostly too high, most of all in the magnets Fe and FeSn, at 1.7 and 2.6 times the measured."}, "notes": ["BoltzTraP2 interpolated the bands from 266 irreducible k-points. The sums over the Fermi surface are at 300 K, without spin–orbit coupling. The plasma frequency is Drude's, unscreened. All electrons are taken to have one mean free path λ, which isn't calculated. Correlations that make electrons heavier are left out."], "structure": {"cell": {"a": 3.702, "c": 14.844}, "sites": [["Sr", "1a", 0, 0, 0], ["Sr", "2g", 0, 0, 0.2484], ["La", "1b", 0, 0, 0.5], ["Pd", "2h", 0.5, 0.5, 0.1248], ["Pd", "2h", 0.5, 0.5, 0.3917]], "relaxed_in": "r²SCAN", "starting_structure": "a calculated one from the Alexandria database"}, "values": {"plasma_frequency_eV": 3.86, "rms_fermi_velocity_1e5_m_per_s": 6.25, "resistivity_times_mean_free_path_1e-16_ohm_m2": 23.9, "lowest_plasma_frequency_eV": 3.54, "highest_plasma_frequency_eV": 4.01, "resistivity_times_mean_free_path_along_best_axis_1e-16_ohm_m2": 22.4, "resistivity_times_mean_free_path_along_worst_axis_1e-16_ohm_m2": 27.7}, "ground_state": {"method": "r²SCAN", "program": "dft", "energy_above_hull_meV_per_atom": 50, "magnetic_order": "none"}, "notes_on_the_results": {"notes": ["The plasma frequency is 4.01 eV in the ab plane and 3.54 along c, with a root mean square of 3.86. On their own k-mesh, these sums have 0.37 states per eV and atom at the Fermi level.", "The resistivity times λ is 22.4 × 10⁻¹⁶ Ω m² in the ab plane and 27.7 along c, with a harmonic mean of 23.9."]}, "run_times": {"this_property": ["r²SCAN single point with band energies, 2 runs (8 atoms, 256 k-points): 20 s (bands at 56 k-points) and 20 s (bands at 110 k-points) on 4 vCPUs (AMD EPYC).", "r²SCAN single point with band energies, 3 runs (8 atoms, 256 k-points): from 12 s (bands at 266 k-points) to 16 s (bands at 320 k-points) on 16 vCPUs (AMD EPYC), summing to 41 s.", "BoltzTraP2, band interpolation and Boltzmann transport, 3 runs (8 atoms, 5 bands): from 9 s (110 irreducible k-points) to 11 s (56 irreducible k-points) on 4 vCPUs (Intel Xeon), summing to 29 s.", "Together these used 16 vCPU-minutes."]}}